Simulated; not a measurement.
{"formula": "BeSiP2", "space_group": "I-42d", "property": "large polarons", "method": {"name": "r²SCAN, by Fröhlich's model and Feynman's solution of it, from the band masses, the Born charges and the vibrations at Γ", "program": "dft", "known_error": "In our tests on six simple semiconductors and halides, the electrons' coupling lay within 20% of the value that follows from measurements in five (listed by Devreese, arXiv:cond-mat/0004497) and was half of it in CuCl (whose measured phonon we took from memory), and holes, edges of d or f bands and compounds of Pb, Bi or Po weren't tested."}, "notes": ["Masses are in electron masses, at the polar phonons' energy from each band edge, and α is the Fröhlich coupling. The model leaves out short-range forces, which can trap a carrier whatever its α.", "Here k is in the reciprocal vectors of the cell that is given.", "The remaining notes are on the crystal's structure and ground state.", "The gap in r²SCAN is typically 20 to 30% too narrow, by our tests."], "caution": "Some of these results are doubtful; see the notes after them.", "structure": {"cell": {"a": 5.116, "c": 10.201}, "sites": [["Be", "4a", 0, 0, 0], ["Si", "4b", 0, 0, 0.5], ["P", "8d", 0.2366, 0.25, 0.125]], "relaxed_in": "r²SCAN", "starting_structure": "a calculated one from the Alexandria database"}, "values": {"electron_frohlich_coupling": null, "electron_polaron_binding_meV": null, "electron_polaron_mass_m_e": null, "hole_frohlich_coupling": 0.148, "hole_polaron_binding_meV": 9.7, "hole_polaron_mass_m_e": 0.44, "mean_longitudinal_polar_phonon_meV": 66}, "ground_state": {"method": "r²SCAN", "program": "dft", "energy_above_hull_meV_per_atom": 0, "magnetic_order": "none"}, "notes_on_the_results": {"notes": ["ε∞ is 8.68 and ε₀ is 9.85, and 1/ε∞ − 1/ε₀, as a mean over directions, is 0.0137. The longitudinal polar modes that screen most lie between 32 and 76 meV.", "Electrons, at Γ: the conductivity mass is 0.34, and α uses ⟨√m⟩² = 0.37. Summed over the polar modes, α is 0.12, and with a mean phonon of 65 meV the length √(ħ/2mω) is 12.5 Å. The polaron is bound by 8.0 meV, and its mass is 0.35. With the band's anisotropy, the coupling adds to the polaron's mass, to first order, as α = 0.14 would in a round band. By direction and band, the masses run from about 0.23 to 1.3 or more, so one mass stands for them only roughly. None of these numbers for the electrons counts as a value, since in r²SCAN another valley at a point near k = (0.07, 0, 1), or a flat stretch of the band, lies within 0.05 eV of their edge, and the model leaves that out.", "Holes, at Γ: the conductivity mass is 0.43, and α uses ⟨√m⟩² = 0.55, over 3 bands. Summed over the polar modes, α is 0.15, and with a mean phonon of 66 meV the length √(ħ/2mω) is 10.2 Å. The polaron is bound by 9.7 meV, and its mass is 0.44. By direction and band, the masses run from about 0.13 to 3.2 or more, so one mass stands for them only roughly.", "Each band within 0.12 eV of an edge is calculated out to 0.4 Å⁻¹ from it, and interpolated smoothly between the calculated directions. The conductivity mass is from the carriers' mean squared speed in those bands, by Boltzmann's weights. Their kT is set to two fifths of the phonons' energy, so that a parabolic band's current would be carried at that energy.", "For the coupling and the range of masses, a band is taken as a parabola in each direction, which understates α and the polaron's mass where it flattens further out. Where it doesn't reach the phonons' energy, the parabola is fitted where it comes nearest to that, and is rough. In the coupling, a split-off band counts by its Boltzmann factor at 300 K, or is left out if it's over 0.04 eV away and flat in some direction. A polaron's mass is the conductivity mass times the factor that Feynman's whole solution gives for the ellipsoid that best fits its band.", "With so narrow a calculated gap, ε∞ and a light band's mass can be far off, and the polarons' values with them."]}, "run_times": {"this_property": ["r²SCAN DFPT Γ-point phonons, permittivity and Born charges with their ground state (8 atoms, 200 k-points, 480-point k-mesh for the field's response in a reduced basis): 1.9 min on 16 vCPUs (Intel Xeon).", "r²SCAN single point with band energies, 4 runs (8 atoms, 75 k-points): from 4 s (bands at 5 k-points) to 37 s (bands at 169 k-points) on 4 vCPUs, summing to 52 s.", "Together these used 33 vCPU-minutes."]}}